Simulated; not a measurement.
{"material": "amorphous Hf₀.₉La₀.₁O₁.₆₇N₀.₁₉ on GaN", "family": "amorphous insulators on GaN and silicon carbide", "design": {"channel": "GaN", "host": "Hf", "guest": "La", "share": 0.1, "nitrogen": 0.1}, "what": "one periodic stack of amorphous Hf₀.₉La₀.₁O₁.₆₇N₀.₁₉ and GaN(0001), with two interfaces", "formula": "Ga120Hf33La4H18N128O69", "method": "Quenched from the melt with the learned potential PET-MAD, and partly relaxed in r²SCAN with the channel's inner planes held. The barriers use this stack's line-up, HSE06 edges for the channel, and dielectric-dependent PBE0 edges for the vibrating glass. The channel is two mirrored halves, whose backs are capped with hydrogen and face each other across a gap.", "check_against_measurements": {"summary": "Barriers for holes were compared with 18 photoemission values from three groups, mostly of simple oxides on GaN. A change of insulator within one group's values was 0.63 eV off, against 1.03 eV for predicting no change, but among the metal oxides alone it was hardly better than predicting no change. Barriers for electrons failed the same check (1.6 eV off, no better than no change), and oxynitrides, the interface's own dipole and the other properties are unchecked.", "properties": {"barrier for holes": {"bar": "missed, with an error in a change of 0.63 eV, where 0.5 was allowed and predicting no change gives 1.03", "least_change_taken_as_resolved": "0.65 eV"}}, "failed": {"barrier for electrons": "an error in a change of 1.63 eV, against a bar of 0.50 and 1.60 for predicting no change"}}, "known_limit": "Against 12 measured cases on GaN and SiC, ten of this method's conduction edges were within about 0.8 eV, as often high as low. MgO's was about 3 eV too low, and that of an oxide of Al and Ti 1.5 eV too high. So a change in the barrier for electrons between insulators was no better than predicting none.", "caveats": ["By our own rule, a cell is partly crystallised if its cations' strongest Bragg peak is over half a perfect crystal's. Glassy ones have 0.15 to 0.4 of it, and some lie between.", "The hybrid's gaps of these glasses can miss those of real films by about 2 eV either way. Silica's is 9.9 eV against a measured 8.9 (Afanas'ev and Stesmans, 2000), and MgO's barriers on GaN are 2.3 eV for holes and 0.1 for electrons, against a measured 1.2 and 2.8 (Supardan and colleagues, 2019)."], "against_photoemission": "This very pair wasn't compared. In the check's HfO₂ on GaN, the barrier for holes is 0.31 eV above the median of 2 series of measurements (whose values span 1.3 eV). Nitrogen moves the valence edge, and this design may miss by another amount.", "quench_ps": 14.1, "partly_crystallised": false, "strongest_bragg_peak_of_the_cations": 0.206, "barriers_ev": {"electrons": 1.407, "holes": 0.544}, "r2scan_gap_at_one_k_point_ev": 2.39, "largest_force_left_ev_angstrom": 0.104, "structure_from_learned_potential": {"lattice_angstrom": [[9.567, 5.524, 0.0], [-9.567, 5.524, 0.0], [0.0, 0.0, 44.599]], "sites_fractional": [["Ga", 0.0022, 0.4991, 0.6292], ["Ga", 0.1709, 0.8312, 0.6281], ["Ga", 0.001, 0.0007, 0.6285], ["Ga", 0.1721, 0.3339, 0.6274], ["Ga", 0.3348, 0.6657, 0.6293], ["Ga", 0.3309, 0.1615, 0.6279], ["Ga", 0.5038, 0.5, 0.6283], ["Ga", 0.6695, 0.8341, 0.6282], ["Ga", 0.5059, 0.0038, 0.6264], ["Ga", 0.6714, 0.3329, 0.6315], ["Ga", 0.8344, 0.6631, 0.6298], ["Ga", 0.8396, 0.1691, 0.6274], ["N", 0.1691, 0.6651, 0.6146], ["N", 0.3357, 0.9988, 0.6137], ["N", 0.1677, 0.164, 0.6135], ["N", 0.3399, 0.5036, 0.6142], ["N", 0.5014, 0.8327, 0.6147], ["N", 0.5015, 0.3303, 0.6159], ["N", 0.67, 0.666, 0.6144], ["N", 0.8358, 0.0004, 0.6142], ["N", 0.6728, 0.1703, 0.6142], ["N", 0.8335, 0.4981, 0.6147], ["N", 0.0017, 0.8317, 0.616], ["N", 0.0046, 0.3352, 0.6139], ["Ga", 0.1669, 0.6661, 0.5708], ["Ga", 0.3335, 0.9999, 0.5702], ["Ga", 0.1668, 0.1663, 0.5703], ["Ga", 0.3345, 0.5009, 0.5706], ["Ga", 0.4999, 0.8326, 0.5708], ["Ga", 0.5008, 0.333, 0.5714], ["Ga", 0.6673, 0.6663, 0.5708], ["Ga", 0.8337, 0.0001, 0.5705], ["Ga", 0.6679, 0.1682, 0.5706], ["Ga", 0.833, 0.4995, 0.5712], ["Ga", 0.9998, 0.8327, 0.5713], ["Ga", 0.0005, 0.334, 0.5705], ["N", 0.0, 0.5, 0.5565], ["N", 0.1667, 0.8333, 0.5565], ["N", 0.0, 0.0, 0.5565], ["N", 0.1667, 0.3333, 0.5565], ["N", 0.3333, 0.6667, 0.5565], ["N", 0.3333, 0.1667, 0.5565], ["N", 0.5, 0.5, 0.5565], ["N", 0.6667, 0.8333, 0.5565], ["N", 0.5, 0.0, 0.5565], ["N", 0.6667, 0.3333, 0.5565], ["N", 0.8333, 0.6667, 0.5565], ["N", 0.8333, 0.1667, 0.5565], ["Ga", 0.0, 0.5, 0.5126], ["Ga", 0.1667, 0.8333, 0.5126], ["Ga", 0.0, 0.0, 0.5126], ["Ga", 0.1667, 0.3333, 0.5126], ["Ga", 0.3333, 0.6667, 0.5126], ["Ga", 0.3333, 0.1667, 0.5126], ["Ga", 0.5, 0.5, 0.5126], ["Ga", 0.6667, 0.8333, 0.5126], ["Ga", 0.5, 0.0, 0.5126], ["Ga", 0.6667, 0.3333, 0.5126], ["Ga", 0.8333, 0.6667, 0.5126], ["Ga", 0.8333, 0.1667, 0.5126], ["N", 0.1667, 0.6667, 0.4983], ["N", 0.3333, 1.0, 0.4983], ["N", 0.1667, 0.1667, 0.4983], ["N", 0.3333, 0.5, 0.4983], ["N", 0.5, 0.8333, 0.4983], ["N", 0.5, 0.3333, 0.4983], ["N", 0.6667, 0.6667, 0.4983], ["N", 0.8333, 1.0, 0.4983], ["N", 0.6667, 0.1667, 0.4983], ["N", 0.8333, 0.5, 0.4983], ["N", 0.0, 0.8333, 0.4983], ["N", 1.0, 0.3333, 0.4983], ["Ga", 0.1667, 0.6667, 0.4544], ["Ga", 0.3333, 1.0, 0.4544], ["Ga", 0.1667, 0.1667, 0.4544], ["Ga", 0.3333, 0.5, 0.4544], ["Ga", 0.5, 0.8333, 0.4544], ["Ga", 0.5, 0.3333, 0.4544], ["Ga", 0.6667, 0.6667, 0.4544], ["Ga", 0.8333, 1.0, 0.4544], ["Ga", 0.6667, 0.1667, 0.4544], ["Ga", 0.8333, 0.5, 0.4544], ["Ga", 0.0, 0.8333, 0.4544], ["Ga", 1.0, 0.3333, 0.4544], ["N", 0.0, 0.5, 0.4401], ["N", 0.1667, 0.8333, 0.4401], ["N", 0.0, 0.0, 0.4401], ["N", 0.1667, 0.3333, 0.4401], ["N", 0.3333, 0.6667, 0.4401], ["N", 0.3333, 0.1667, 0.4401], ["N", 0.5, 0.5, 0.4401], ["N", 0.6667, 0.8333, 0.4401], ["N", 0.5, 0.0, 0.4401], ["N", 0.6667, 0.3333, 0.4401], ["N", 0.8333, 0.6667, 0.4401], ["N", 0.8333, 0.1667, 0.4401], ["Ga", 0.0, 0.5, 0.3962], ["Ga", 0.1667, 0.8333, 0.3962], ["Ga", 0.0, 0.0, 0.3962], ["Ga", 0.1667, 0.3333, 0.3962], ["Ga", 0.3333, 0.6667, 0.3962], ["Ga", 0.3333, 0.1667, 0.3962], ["Ga", 0.5, 0.5, 0.3962], ["Ga", 0.6667, 0.8333, 0.3962], ["Ga", 0.5, 0.0, 0.3962], ["Ga", 0.6667, 0.3333, 0.3962], ["Ga", 0.8333, 0.6667, 0.3962], ["Ga", 0.8333, 0.1667, 0.3962], ["N", 0.1667, 0.6667, 0.3818], ["N", 0.3333, 1.0, 0.3818], ["N", 0.1667, 0.1667, 0.3818], ["N", 0.3333, 0.5, 0.3818], ["N", 0.5, 0.8333, 0.3818], ["N", 0.5, 0.3333, 0.3818], ["N", 0.6667, 0.6667, 0.3818], ["N", 0.8333, 1.0, 0.3818], ["N", 0.6667, 0.1667, 0.3818], ["N", 0.8333, 0.5, 0.3818], ["N", 0.0, 0.8333, 0.3818], ["N", 1.0, 0.3333, 0.3818], ["H", 0.3333, 1.0, 0.359], ["H", 0.1667, 0.1667, 0.359], ["H", 0.3333, 0.5, 0.359], ["H", 0.5, 0.8333, 0.359], ["H", 0.6667, 0.6667, 0.359], ["H", 0.6667, 0.1667, 0.359], ["H", 0.8333, 0.5, 0.359], ["H", 0.0, 0.8333, 0.359], ["H", 1.0, 0.3333, 0.359], ["Ga", 0.9962, 0.4975, 0.9986], ["Ga", 0.1638, 0.8286, 0.9989], ["Ga", 0.9988, 0.9973, 0.0021], ["Ga", 0.163, 0.3308, 0.002], ["Ga", 0.333, 0.6668, 0.0019], ["Ga", 0.3272, 0.1597, 0.9979], ["Ga", 0.4964, 0.4943, 0.0018], ["Ga", 0.666, 0.8312, 0.0026], ["Ga", 0.4959, 0.9971, 0.9989], ["Ga", 0.6645, 0.3307, 0.9983], ["Ga", 0.828, 0.6564, 0.0031], ["Ga", 0.8284, 0.1624, 0.9995], ["N", 0.164, 0.6629, 0.0139], ["N", 0.3303, 0.9961, 0.0138], ["N", 0.1647, 0.1637, 0.0148], ["N", 0.3307, 0.4984, 0.0152], ["N", 0.5002, 0.8344, 0.0146], ["N", 0.4956, 0.3261, 0.0141], ["N", 0.6626, 0.6627, 0.0154], ["N", 0.8326, 0.9984, 0.015], ["N", 0.6613, 0.1631, 0.0139], ["N", 0.8294, 0.4921, 0.0154], ["N", 0.9968, 0.8282, 0.0144], ["N", 0.9951, 0.3306, 0.0137], ["Ga", 0.1657, 0.6661, 0.0579], ["Ga", 0.3333, 0.9999, 0.0576], ["Ga", 0.1675, 0.1665, 0.0585], ["Ga", 0.3332, 0.4999, 0.0588], ["Ga", 0.5, 0.8344, 0.0586], ["Ga", 0.4997, 0.3315, 0.0578], ["Ga", 0.666, 0.6659, 0.059], ["Ga", 0.8336, 0.0007, 0.0587], ["Ga", 0.6656, 0.1664, 0.0576], ["Ga", 0.8326, 0.4978, 0.0586], ["Ga", 0.0004, 0.8328, 0.0584], ["Ga", 0.9989, 0.3333, 0.0579], ["N", 0.0, 0.5, 0.0726], ["N", 0.1667, 0.8333, 0.0726], ["N", 0.0, 0.0, 0.0726], ["N", 0.1667, 0.3333, 0.0726], ["N", 0.3333, 0.6667, 0.0726], ["N", 0.3333, 0.1667, 0.0726], ["N", 0.5, 0.5, 0.0726], ["N", 0.6667, 0.8333, 0.0726], ["N", 0.5, 0.0, 0.0726], ["N", 0.6667, 0.3333, 0.0726], ["N", 0.8333, 0.6667, 0.0726], ["N", 0.8333, 0.1667, 0.0726], ["Ga", 0.0, 0.5, 0.1165], ["Ga", 0.1667, 0.8333, 0.1165], ["Ga", 0.0, 0.0, 0.1165], ["Ga", 0.1667, 0.3333, 0.1165], ["Ga", 0.3333, 0.6667, 0.1165], ["Ga", 0.3333, 0.1667, 0.1165], ["Ga", 0.5, 0.5, 0.1165], ["Ga", 0.6667, 0.8333, 0.1165], ["Ga", 0.5, 0.0, 0.1165], ["Ga", 0.6667, 0.3333, 0.1165], ["Ga", 0.8333, 0.6667, 0.1165], ["Ga", 0.8333, 0.1667, 0.1165], ["N", 0.1667, 0.6667, 0.1308], ["N", 0.3333, 1.0, 0.1308], ["N", 0.1667, 0.1667, 0.1308], ["N", 0.3333, 0.5, 0.1308], ["N", 0.5, 0.8333, 0.1308], ["N", 0.5, 0.3333, 0.1308], ["N", 0.6667, 0.6667, 0.1308], ["N", 0.8333, 1.0, 0.1308], ["N", 0.6667, 0.1667, 0.1308], ["N", 0.8333, 0.5, 0.1308], ["N", 0.0, 0.8333, 0.1308], ["N", 1.0, 0.3333, 0.1308], ["Ga", 0.1667, 0.6667, 0.1747], ["Ga", 0.3333, 1.0, 0.1747], ["Ga", 0.1667, 0.1667, 0.1747], ["Ga", 0.3333, 0.5, 0.1747], ["Ga", 0.5, 0.8333, 0.1747], ["Ga", 0.5, 0.3333, 0.1747], ["Ga", 0.6667, 0.6667, 0.1747], ["Ga", 0.8333, 1.0, 0.1747], ["Ga", 0.6667, 0.1667, 0.1747], ["Ga", 0.8333, 0.5, 0.1747], ["Ga", 0.0, 0.8333, 0.1747], ["Ga", 1.0, 0.3333, 0.1747], ["N", 0.0, 0.5, 0.1891], ["N", 0.1667, 0.8333, 0.1891], ["N", 0.0, 0.0, 0.1891], ["N", 0.1667, 0.3333, 0.1891], ["N", 0.3333, 0.6667, 0.1891], ["N", 0.3333, 0.1667, 0.1891], ["N", 0.5, 0.5, 0.1891], ["N", 0.6667, 0.8333, 0.1891], ["N", 0.5, 0.0, 0.1891], ["N", 0.6667, 0.3333, 0.1891], ["N", 0.8333, 0.6667, 0.1891], ["N", 0.8333, 0.1667, 0.1891], ["Ga", 0.0, 0.5, 0.2329], ["Ga", 0.1667, 0.8333, 0.2329], ["Ga", 0.0, 0.0, 0.2329], ["Ga", 0.1667, 0.3333, 0.2329], ["Ga", 0.3333, 0.6667, 0.2329], ["Ga", 0.3333, 0.1667, 0.2329], ["Ga", 0.5, 0.5, 0.2329], ["Ga", 0.6667, 0.8333, 0.2329], ["Ga", 0.5, 0.0, 0.2329], ["Ga", 0.6667, 0.3333, 0.2329], ["Ga", 0.8333, 0.6667, 0.2329], ["Ga", 0.8333, 0.1667, 0.2329], ["N", 0.1667, 0.6667, 0.2473], ["N", 0.3333, 1.0, 0.2473], ["N", 0.1667, 0.1667, 0.2473], ["N", 0.3333, 0.5, 0.2473], ["N", 0.5, 0.8333, 0.2473], ["N", 0.5, 0.3333, 0.2473], ["N", 0.6667, 0.6667, 0.2473], ["N", 0.8333, 1.0, 0.2473], ["N", 0.6667, 0.1667, 0.2473], ["N", 0.8333, 0.5, 0.2473], ["N", 0.0, 0.8333, 0.2473], ["N", 1.0, 0.3333, 0.2473], ["H", 0.3333, 1.0, 0.2702], ["H", 0.1667, 0.1667, 0.2702], ["H", 0.3333, 0.5, 0.2702], ["H", 0.5, 0.8333, 0.2702], ["H", 0.6667, 0.6667, 0.2702], ["H", 0.6667, 0.1667, 0.2702], ["H", 0.8333, 0.5, 0.2702], ["H", 0.0, 0.8333, 0.2702], ["H", 1.0, 0.3333, 0.2702], ["N", 0.6621, 0.3318, 0.955], ["Hf", 0.2275, 0.2787, 0.7535], ["Hf", 0.5057, 0.0594, 0.7602], ["O", 0.1671, 0.3323, 0.9603], ["La", 0.9925, 0.4063, 0.7625], ["O", 0.8174, 0.6456, 0.6721], ["Hf", 0.8365, 0.8138, 0.941], ["N", 0.1462, 0.3766, 0.7263], ["O", 0.7367, 0.5593, 0.7876], ["O", 0.0105, 0.203, 0.9028], ["O", 0.6996, 0.6425, 0.8466], ["O", 0.1457, 0.1283, 0.7197], ["O", 0.586, 0.4288, 0.8972], ["Hf", 0.3706, 0.8567, 0.6926], ["La", 0.2886, 0.5757, 0.8151], ["O", 0.6924, 0.37, 0.8444], ["O", 0.3264, 0.1462, 0.6706], ["N", 0.3069, 0.1463, 0.955], ["Hf", 0.3265, 0.5013, 0.9356], ["O", 0.4833, 0.6935, 0.8486], ["O", 0.8105, 0.3301, 0.7232], ["Hf", 0.164, 0.7702, 0.7506], ["O", 0.8866, 0.7064, 0.9095], ["Hf", 0.9967, 0.3726, 0.8878], ["O", 0.0025, 0.7367, 0.8429], ["N", 0.1852, 0.3389, 0.6684], ["O", 0.3954, 0.3763, 0.7225], ["O", 0.1533, 0.034, 0.9046], ["O", 0.0591, 0.1065, 0.7758], ["Hf", 0.1928, 0.6734, 0.8829], ["O", 0.287, 0.944, 0.7221], ["O", 0.7403, 0.8162, 0.735], ["Hf", 0.8527, 0.7316, 0.7577], ["O", 0.8542, 0.9051, 0.9016], ["O", 0.8849, 0.2326, 0.8547], ["O", 0.2403, 0.0356, 0.8334], ["O", 0.0051, 0.5955, 0.7331], ["La", 0.4613, 0.2196, 0.8604], ["O", 0.8648, 0.122, 0.7275], ["Hf", 0.6678, 0.1649, 0.9335], ["O", 0.385, 0.8267, 0.9014], ["O", 0.9899, 0.5093, 0.6696], ["Hf", 0.1392, 0.9699, 0.6964], ["O", 0.5122, 0.6856, 0.786], ["O", 0.3044, 0.7936, 0.8432], ["O", 0.3777, 0.3879, 0.8492], ["O", 0.1735, 0.8377, 0.9582], ["O", 0.7172, 0.5517, 0.729], ["O", 0.2004, 0.85, 0.6697], ["Hf", 0.5803, 0.3744, 0.7638], ["O", 0.5129, 0.4957, 0.6714], ["Hf", 0.7023, 0.163, 0.6968], ["Hf", 0.5213, 0.5453, 0.8746], ["Hf", 0.8513, 0.5136, 0.9301], ["O", 0.3157, 0.3335, 0.9124], ["Hf", 0.0067, 0.8635, 0.8798], ["O", 0.8164, 0.849, 0.7888], ["O", 0.5572, 0.0836, 0.8444], ["N", 0.4997, 0.6489, 0.9103], ["O", 0.5214, 0.0122, 0.668], ["O", 0.9902, 0.9908, 0.9592], ["O", 0.8974, 0.4393, 0.8096], ["O", 0.8093, 0.6403, 0.9617], ["Hf", 0.4807, 0.3042, 0.6917], ["O", 0.6271, 0.9678, 0.773], ["O", 0.3271, 0.9361, 0.7813], ["O", 0.6526, 0.9939, 0.9007], ["Hf", 0.0303, 0.197, 0.6952], ["Hf", 0.8581, 0.5047, 0.698], ["O", 0.6773, 0.8278, 0.9599], ["Hf", 0.6756, 0.6852, 0.6951], ["Hf", 0.8442, 0.0452, 0.8744], ["Hf", 0.8526, 0.038, 0.7675], ["O", 0.5199, 0.2195, 0.7296], ["O", 0.8507, 0.1709, 0.6697], ["Hf", 0.8252, 0.5546, 0.8274], ["O", 0.4751, 0.4706, 0.9607], ["N", 0.6693, 0.3231, 0.6749], ["Hf", 0.6611, 0.7695, 0.82], ["O", 0.0359, 0.7939, 0.7821], ["O", 0.1696, 0.8381, 0.8925], ["O", 0.0151, 0.0168, 0.6704], ["O", 0.1708, 0.6587, 0.7864], ["O", 0.8665, 0.1909, 0.7922], ["N", 0.701, 0.9438, 0.8409], ["O", 0.4961, 0.6449, 0.7158], ["Hf", 0.5166, 0.9014, 0.862], ["O", 0.9862, 0.555, 0.8931], ["O", 0.3313, 0.6712, 0.6721], ["Hf", 0.1873, 0.851, 0.8166], ["Hf", 0.3061, 0.4884, 0.6973], ["O", 0.9808, 0.5132, 0.9581], ["Hf", 0.7455, 0.2328, 0.8211], ["Hf", 0.4838, 0.3205, 0.9357], ["O", 0.68, 0.8232, 0.6687], ["Hf", 0.1375, 0.1681, 0.933], ["O", 0.1873, 0.5173, 0.9098], ["O", 0.3669, 0.6768, 0.9605], ["O", 0.8085, 0.3178, 0.9076], ["La", 0.1519, 0.1902, 0.8246], ["O", 0.7954, 0.1423, 0.9593], ["O", 0.1802, 0.372, 0.7888], ["Hf", 0.5333, 0.7856, 0.7476], ["O", 0.4886, 0.9831, 0.955], ["O", 0.131, 0.5018, 0.8543], ["N", 0.6181, 0.234, 0.785], ["O", 0.9819, 0.0051, 0.8523], ["Hf", 0.5207, 0.8181, 0.9327], ["O", 0.3357, 0.7444, 0.7341], ["O", 0.5569, 0.9812, 0.7208], ["Hf", 0.2885, 0.9715, 0.9284], ["O", 0.0024, 0.8256, 0.7248], ["O", 0.3943, 0.3095, 0.7804], ["O", 0.4761, 0.1438, 0.9093]]}, "structure_after_r2scan": {"lattice_angstrom": [[9.567, 5.524, 0.0], [-9.567, 5.524, 0.0], [0.0, 0.0, 44.599]], "sites_fractional": [["Ga", 0.0024, 0.501, 0.6294], ["Ga", 0.1712, 0.8335, 0.6283], ["Ga", 0.0017, 0.003, 0.6287], ["Ga", 0.1727, 0.3362, 0.628], ["Ga", 0.3355, 0.6683, 0.6294], ["Ga", 0.3317, 0.1636, 0.6282], ["Ga", 0.5047, 0.5025, 0.6286], ["Ga", 0.6704, 0.8361, 0.6283], ["Ga", 0.5067, 0.0058, 0.6266], ["Ga", 0.6715, 0.3347, 0.6318], ["Ga", 0.8347, 0.6651, 0.6299], ["Ga", 0.8401, 0.171, 0.6275], ["N", 0.1694, 0.6672, 0.6147], ["N", 0.3365, 0.001, 0.6138], ["N", 0.1687, 0.1662, 0.6137], ["N", 0.3406, 0.5059, 0.6144], ["N", 0.5023, 0.8348, 0.6146], ["N", 0.5017, 0.3325, 0.6159], ["N", 0.6707, 0.6679, 0.6145], ["N", 0.8365, 0.0025, 0.6142], ["N", 0.6735, 0.1721, 0.6142], ["N", 0.834, 0.5001, 0.6149], ["N", 0.0022, 0.8338, 0.6161], ["N", 0.0051, 0.3372, 0.614], ["Ga", 0.1669, 0.6662, 0.571], ["Ga", 0.3335, 0.0002, 0.5704], ["Ga", 0.1669, 0.1666, 0.5705], ["Ga", 0.3346, 0.5012, 0.5709], ["Ga", 0.5, 0.8328, 0.5709], ["Ga", 0.5008, 0.3332, 0.5715], ["Ga", 0.6674, 0.6666, 0.571], ["Ga", 0.8338, 0.0004, 0.5707], ["Ga", 0.668, 0.1684, 0.5707], ["Ga", 0.833, 0.4997, 0.5714], ["Ga", 0.9998, 0.833, 0.5715], ["Ga", 0.0007, 0.3343, 0.5707], ["N", 0.0, 0.5, 0.5565], ["N", 0.1667, 0.8333, 0.5565], ["N", 0.0, 0.0, 0.5565], ["N", 0.1667, 0.3333, 0.5565], ["N", 0.3333, 0.6667, 0.5565], ["N", 0.3333, 0.1667, 0.5565], ["N", 0.5, 0.5, 0.5565], ["N", 0.6667, 0.8333, 0.5565], ["N", 0.5, 0.0, 0.5565], ["N", 0.6667, 0.3333, 0.5565], ["N", 0.8333, 0.6667, 0.5565], ["N", 0.8333, 0.1667, 0.5565], ["Ga", 0.0, 0.5, 0.5126], ["Ga", 0.1667, 0.8333, 0.5126], ["Ga", 0.0, 0.0, 0.5126], ["Ga", 0.1667, 0.3333, 0.5126], ["Ga", 0.3333, 0.6667, 0.5126], ["Ga", 0.3333, 0.1667, 0.5126], ["Ga", 0.5, 0.5, 0.5126], ["Ga", 0.6667, 0.8333, 0.5126], ["Ga", 0.5, 0.0, 0.5126], ["Ga", 0.6667, 0.3333, 0.5126], ["Ga", 0.8333, 0.6667, 0.5126], ["Ga", 0.8333, 0.1667, 0.5126], ["N", 0.1667, 0.6667, 0.4983], ["N", 0.3333, 1.0, 0.4983], ["N", 0.1667, 0.1667, 0.4983], ["N", 0.3333, 0.5, 0.4983], ["N", 0.5, 0.8333, 0.4983], ["N", 0.5, 0.3333, 0.4983], ["N", 0.6667, 0.6667, 0.4983], ["N", 0.8333, 1.0, 0.4983], ["N", 0.6667, 0.1667, 0.4983], ["N", 0.8333, 0.5, 0.4983], ["N", 0.0, 0.8333, 0.4983], ["N", 1.0, 0.3333, 0.4983], ["Ga", 0.1667, 0.6667, 0.4544], ["Ga", 0.3333, 1.0, 0.4544], ["Ga", 0.1667, 0.1667, 0.4544], ["Ga", 0.3333, 0.5, 0.4544], ["Ga", 0.5, 0.8333, 0.4544], ["Ga", 0.5, 0.3333, 0.4544], ["Ga", 0.6667, 0.6667, 0.4544], ["Ga", 0.8333, 1.0, 0.4544], ["Ga", 0.6667, 0.1667, 0.4544], ["Ga", 0.8333, 0.5, 0.4544], ["Ga", 0.0, 0.8333, 0.4544], ["Ga", 1.0, 0.3333, 0.4544], ["N", 0.0, 0.5, 0.4401], ["N", 0.1667, 0.8333, 0.4401], ["N", 0.0, 0.0, 0.4401], ["N", 0.1667, 0.3333, 0.4401], ["N", 0.3333, 0.6667, 0.4401], ["N", 0.3333, 0.1667, 0.4401], ["N", 0.5, 0.5, 0.4401], ["N", 0.6667, 0.8333, 0.4401], ["N", 0.5, 0.0, 0.4401], ["N", 0.6667, 0.3333, 0.4401], ["N", 0.8333, 0.6667, 0.4401], ["N", 0.8333, 0.1667, 0.4401], ["Ga", 0.0, 0.5, 0.3962], ["Ga", 0.1667, 0.8333, 0.3962], ["Ga", 0.0, 0.0, 0.3962], ["Ga", 0.1667, 0.3333, 0.3962], ["Ga", 0.3333, 0.6667, 0.3962], ["Ga", 0.3333, 0.1667, 0.3962], ["Ga", 0.5, 0.5, 0.3962], ["Ga", 0.6667, 0.8333, 0.3962], ["Ga", 0.5, 0.0, 0.3962], ["Ga", 0.6667, 0.3333, 0.3962], ["Ga", 0.8333, 0.6667, 0.3962], ["Ga", 0.8333, 0.1667, 0.3962], ["N", 0.1667, 0.6667, 0.3818], ["N", 0.3333, 1.0, 0.3818], ["N", 0.1667, 0.1667, 0.3818], ["N", 0.3333, 0.5, 0.3818], ["N", 0.5, 0.8333, 0.3818], ["N", 0.5, 0.3333, 0.3818], ["N", 0.6667, 0.6667, 0.3818], ["N", 0.8333, 1.0, 0.3818], ["N", 0.6667, 0.1667, 0.3818], ["N", 0.8333, 0.5, 0.3818], ["N", 0.0, 0.8333, 0.3818], ["N", 1.0, 0.3333, 0.3818], ["H", 0.3333, 1.0, 0.359], ["H", 0.1667, 0.1667, 0.359], ["H", 0.3333, 0.5, 0.359], ["H", 0.5, 0.8333, 0.359], ["H", 0.6667, 0.6667, 0.359], ["H", 0.6667, 0.1667, 0.359], ["H", 0.8333, 0.5, 0.359], ["H", 0.0, 0.8333, 0.359], ["H", 1.0, 0.3333, 0.359], ["Ga", 0.9957, 0.4998, 0.9985], ["Ga", 0.1646, 0.8312, 0.9988], ["Ga", 0.9988, 0.9994, 0.002], ["Ga", 0.1625, 0.3327, 0.002], ["Ga", 0.3331, 0.6687, 0.0019], ["Ga", 0.3269, 0.1618, 0.9977], ["Ga", 0.496, 0.4963, 0.0017], ["Ga", 0.6658, 0.8336, 0.0025], ["Ga", 0.4959, 0.9996, 0.999], ["Ga", 0.6644, 0.3334, 0.9981], ["Ga", 0.8285, 0.6593, 0.0029], ["Ga", 0.828, 0.1646, 0.9995], ["N", 0.164, 0.6648, 0.0139], ["N", 0.3306, 0.9983, 0.0139], ["N", 0.1644, 0.1657, 0.0148], ["N", 0.3304, 0.5002, 0.0152], ["N", 0.5002, 0.8365, 0.0147], ["N", 0.4955, 0.3284, 0.0141], ["N", 0.6624, 0.6648, 0.0153], ["N", 0.8325, 0.0005, 0.015], ["N", 0.6613, 0.1654, 0.014], ["N", 0.8296, 0.4949, 0.0153], ["N", 0.9976, 0.8306, 0.0144], ["N", 0.9948, 0.3327, 0.0138], ["Ga", 0.1656, 0.6663, 0.0578], ["Ga", 0.3334, 0.0003, 0.0575], ["Ga", 0.1675, 0.1667, 0.0583], ["Ga", 0.3331, 0.5001, 0.0587], ["Ga", 0.5001, 0.8347, 0.0585], ["Ga", 0.4996, 0.3316, 0.0576], ["Ga", 0.6659, 0.6661, 0.0588], ["Ga", 0.8336, 0.0009, 0.0586], ["Ga", 0.6655, 0.1667, 0.0576], ["Ga", 0.8326, 0.4981, 0.0584], ["Ga", 0.0005, 0.8331, 0.0582], ["Ga", 0.9987, 0.3335, 0.0577], ["N", 0.0, 0.5, 0.0726], ["N", 0.1667, 0.8333, 0.0726], ["N", 0.0, 0.0, 0.0726], ["N", 0.1667, 0.3333, 0.0726], ["N", 0.3333, 0.6667, 0.0726], ["N", 0.3333, 0.1667, 0.0726], ["N", 0.5, 0.5, 0.0726], ["N", 0.6667, 0.8333, 0.0726], ["N", 0.5, 0.0, 0.0726], ["N", 0.6667, 0.3333, 0.0726], ["N", 0.8333, 0.6667, 0.0726], ["N", 0.8333, 0.1667, 0.0726], ["Ga", 0.0, 0.5, 0.1165], ["Ga", 0.1667, 0.8333, 0.1165], ["Ga", 0.0, 0.0, 0.1165], ["Ga", 0.1667, 0.3333, 0.1165], ["Ga", 0.3333, 0.6667, 0.1165], ["Ga", 0.3333, 0.1667, 0.1165], ["Ga", 0.5, 0.5, 0.1165], ["Ga", 0.6667, 0.8333, 0.1165], ["Ga", 0.5, 0.0, 0.1165], ["Ga", 0.6667, 0.3333, 0.1165], ["Ga", 0.8333, 0.6667, 0.1165], ["Ga", 0.8333, 0.1667, 0.1165], ["N", 0.1667, 0.6667, 0.1308], ["N", 0.3333, 1.0, 0.1308], ["N", 0.1667, 0.1667, 0.1308], ["N", 0.3333, 0.5, 0.1308], ["N", 0.5, 0.8333, 0.1308], ["N", 0.5, 0.3333, 0.1308], ["N", 0.6667, 0.6667, 0.1308], ["N", 0.8333, 1.0, 0.1308], ["N", 0.6667, 0.1667, 0.1308], ["N", 0.8333, 0.5, 0.1308], ["N", 0.0, 0.8333, 0.1308], ["N", 1.0, 0.3333, 0.1308], ["Ga", 0.1667, 0.6667, 0.1747], ["Ga", 0.3333, 1.0, 0.1747], ["Ga", 0.1667, 0.1667, 0.1747], ["Ga", 0.3333, 0.5, 0.1747], ["Ga", 0.5, 0.8333, 0.1747], ["Ga", 0.5, 0.3333, 0.1747], ["Ga", 0.6667, 0.6667, 0.1747], ["Ga", 0.8333, 1.0, 0.1747], ["Ga", 0.6667, 0.1667, 0.1747], ["Ga", 0.8333, 0.5, 0.1747], ["Ga", 0.0, 0.8333, 0.1747], ["Ga", 1.0, 0.3333, 0.1747], ["N", 0.0, 0.5, 0.1891], ["N", 0.1667, 0.8333, 0.1891], ["N", 0.0, 0.0, 0.1891], ["N", 0.1667, 0.3333, 0.1891], ["N", 0.3333, 0.6667, 0.1891], ["N", 0.3333, 0.1667, 0.1891], ["N", 0.5, 0.5, 0.1891], ["N", 0.6667, 0.8333, 0.1891], ["N", 0.5, 0.0, 0.1891], ["N", 0.6667, 0.3333, 0.1891], ["N", 0.8333, 0.6667, 0.1891], ["N", 0.8333, 0.1667, 0.1891], ["Ga", 0.0, 0.5, 0.2329], ["Ga", 0.1667, 0.8333, 0.2329], ["Ga", 0.0, 0.0, 0.2329], ["Ga", 0.1667, 0.3333, 0.2329], ["Ga", 0.3333, 0.6667, 0.2329], ["Ga", 0.3333, 0.1667, 0.2329], ["Ga", 0.5, 0.5, 0.2329], ["Ga", 0.6667, 0.8333, 0.2329], ["Ga", 0.5, 0.0, 0.2329], ["Ga", 0.6667, 0.3333, 0.2329], ["Ga", 0.8333, 0.6667, 0.2329], ["Ga", 0.8333, 0.1667, 0.2329], ["N", 0.1667, 0.6667, 0.2473], ["N", 0.3333, 1.0, 0.2473], ["N", 0.1667, 0.1667, 0.2473], ["N", 0.3333, 0.5, 0.2473], ["N", 0.5, 0.8333, 0.2473], ["N", 0.5, 0.3333, 0.2473], ["N", 0.6667, 0.6667, 0.2473], ["N", 0.8333, 1.0, 0.2473], ["N", 0.6667, 0.1667, 0.2473], ["N", 0.8333, 0.5, 0.2473], ["N", 0.0, 0.8333, 0.2473], ["N", 1.0, 0.3333, 0.2473], ["H", 0.3333, 1.0, 0.2702], ["H", 0.1667, 0.1667, 0.2702], ["H", 0.3333, 0.5, 0.2702], ["H", 0.5, 0.8333, 0.2702], ["H", 0.6667, 0.6667, 0.2702], ["H", 0.6667, 0.1667, 0.2702], ["H", 0.8333, 0.5, 0.2702], ["H", 0.0, 0.8333, 0.2702], ["H", 1.0, 0.3333, 0.2702], ["N", 0.6612, 0.3366, 0.9551], ["Hf", 0.2273, 0.284, 0.7539], ["Hf", 0.5031, 0.0663, 0.7601], ["O", 0.1655, 0.3341, 0.9606], ["La", 0.9908, 0.4117, 0.7625], ["O", 0.8191, 0.65, 0.672], ["Hf", 0.8346, 0.8188, 0.9409], ["N", 0.1443, 0.3788, 0.7265], ["O", 0.7345, 0.5661, 0.7878], ["O", 0.0125, 0.2111, 0.9025], ["O", 0.6973, 0.6485, 0.8464], ["O", 0.1466, 0.1326, 0.7201], ["O", 0.5832, 0.435, 0.8969], ["Hf", 0.3706, 0.8623, 0.6926], ["La", 0.288, 0.5847, 0.815], ["O", 0.6916, 0.3776, 0.8446], ["O", 0.3279, 0.1514, 0.6709], ["N", 0.3062, 0.1501, 0.955], ["Hf", 0.3239, 0.5042, 0.9356], ["O", 0.4814, 0.7006, 0.8489], ["O", 0.8087, 0.3343, 0.7233], ["Hf", 0.1625, 0.7768, 0.7506], ["O", 0.8816, 0.7111, 0.9088], ["Hf", 0.9968, 0.3792, 0.8877], ["O", 0.0018, 0.7431, 0.8433], ["N", 0.186, 0.3446, 0.6689], ["O", 0.3939, 0.383, 0.7224], ["O", 0.1578, 0.0424, 0.9041], ["O", 0.0563, 0.114, 0.7756], ["Hf", 0.193, 0.6795, 0.8833], ["O", 0.2882, 0.9511, 0.7222], ["O", 0.7398, 0.8225, 0.7351], ["Hf", 0.8516, 0.739, 0.7582], ["O", 0.8612, 0.9187, 0.9026], ["O", 0.8843, 0.2391, 0.8546], ["O", 0.2379, 0.0418, 0.8341], ["O", 0.0074, 0.6015, 0.7326], ["La", 0.4603, 0.2263, 0.8604], ["O", 0.863, 0.127, 0.7273], ["Hf", 0.6687, 0.17, 0.9333], ["O", 0.3833, 0.835, 0.9022], ["O", 0.9894, 0.5102, 0.6697], ["Hf", 0.1397, 0.9752, 0.6969], ["O", 0.5103, 0.695, 0.7858], ["O", 0.303, 0.8016, 0.8436], ["O", 0.3754, 0.3932, 0.8493], ["O", 0.177, 0.8419, 0.9583], ["O", 0.7206, 0.5599, 0.7287], ["O", 0.2005, 0.8547, 0.6698], ["Hf", 0.5797, 0.3804, 0.7641], ["O", 0.5157, 0.5009, 0.6714], ["Hf", 0.704, 0.1661, 0.697], ["Hf", 0.519, 0.5515, 0.8743], ["Hf", 0.8508, 0.5196, 0.9299], ["O", 0.3133, 0.3371, 0.9126], ["Hf", 0.0068, 0.8703, 0.8798], ["O", 0.8156, 0.8575, 0.7893], ["O", 0.5569, 0.0907, 0.8445], ["N", 0.4968, 0.6535, 0.9106], ["O", 0.5226, 0.016, 0.6679], ["O", 0.9904, 0.9937, 0.9595], ["O", 0.8958, 0.4463, 0.8096], ["O", 0.8121, 0.6471, 0.9617], ["Hf", 0.4808, 0.31, 0.6919], ["O", 0.6245, 0.975, 0.7731], ["O", 0.3244, 0.9454, 0.7814], ["O", 0.6523, 0.9984, 0.9009], ["Hf", 0.0305, 0.2008, 0.6955], ["Hf", 0.8587, 0.5092, 0.6981], ["O", 0.677, 0.8339, 0.96], ["Hf", 0.6768, 0.6898, 0.6955], ["Hf", 0.8437, 0.052, 0.8744], ["Hf", 0.8493, 0.044, 0.7676], ["O", 0.518, 0.2264, 0.73], ["O", 0.852, 0.1758, 0.6696], ["Hf", 0.8245, 0.5618, 0.8275], ["O", 0.4739, 0.4737, 0.9608], ["N", 0.669, 0.3266, 0.675], ["Hf", 0.6587, 0.7757, 0.82], ["O", 0.0322, 0.7972, 0.7826], ["O", 0.165, 0.8403, 0.8933], ["O", 0.0166, 0.0215, 0.6704], ["O", 0.1707, 0.6675, 0.7864], ["O", 0.8646, 0.1973, 0.7923], ["N", 0.6985, 0.9492, 0.8413], ["O", 0.4969, 0.6519, 0.7155], ["Hf", 0.5157, 0.9088, 0.8622], ["O", 0.9868, 0.5612, 0.8935], ["O", 0.3337, 0.6784, 0.6719], ["Hf", 0.1864, 0.8586, 0.8167], ["Hf", 0.3046, 0.4949, 0.6981], ["O", 0.9783, 0.5155, 0.9581], ["Hf", 0.7444, 0.2403, 0.8212], ["Hf", 0.4826, 0.3248, 0.9354], ["O", 0.6817, 0.8268, 0.6687], ["Hf", 0.1354, 0.1707, 0.9326], ["O", 0.186, 0.5228, 0.9102], ["O", 0.3672, 0.6797, 0.9607], ["O", 0.8088, 0.3236, 0.9078], ["La", 0.149, 0.1984, 0.8249], ["O", 0.7958, 0.1484, 0.9594], ["O", 0.1809, 0.3796, 0.7888], ["Hf", 0.5331, 0.7932, 0.7472], ["O", 0.4899, 0.9886, 0.9556], ["O", 0.1316, 0.5089, 0.8546], ["N", 0.6178, 0.2406, 0.7848], ["O", 0.9793, 0.0106, 0.8523], ["Hf", 0.5191, 0.8223, 0.9328], ["O", 0.334, 0.749, 0.7338], ["O", 0.5563, 0.9861, 0.7208], ["Hf", 0.2895, 0.9751, 0.928], ["O", 0.0041, 0.8323, 0.7256], ["O", 0.3936, 0.3136, 0.7807], ["O", 0.4767, 0.1491, 0.9096]]}, "definitions": "The barrier for holes is the channel's valence edge less the insulator's, and that for electrons is the insulator's conduction edge less the channel's. By our own rule, the glass's valence edge passes over one filled level for every 20 anions, which in oxides usually puts it 0.2 to 0.7 eV under the highest, and with nitrogen can put it further. Its conduction edge passes over up to as many empty levels that are spread over fewer than ten atoms.", "run_times": ["r²SCAN and HSE06 on the channel's crystal (4 atoms): 11 s on 16 vCPUs (Intel Xeon).", "melt, quench and vibrations of the glass with PET-MAD, 6 runs (100 atoms): 1,601 to 2,308 s each on 4 vCPUs (AMD EPYC).", "r²SCAN relaxation of the glass in the DFT code, 6 runs (100 atoms): 247 to 992 s each on 16 vCPUs (Intel Xeon).", "levels of the glass in the DFT code, once with HSE06 and twice with dielectric-dependent PBE0, 6 runs (100 atoms): 444 to 2,434 s each on 16 vCPUs (AMD EPYC, Intel Xeon).", "melt and quench of the insulator on the channel with PET-MAD, 10 runs (282 atoms): 756 to 1,665 s each on 16 vCPUs (AMD EPYC, Intel Xeon).", "r²SCAN relaxation of the stack in the DFT code, 10 runs (372 atoms): 411 to 921 s each on 16 vCPUs (AMD EPYC, Intel Xeon)."]}